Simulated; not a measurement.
{"formula": "TlSr2YCu2O7", "space_group": "Pmm2", "property": "band gap", "method": {"name": "HSE06, without phonons or spin–orbit coupling, but for the values that name the coupling", "program": "dft", "known_error": "In our tests on nine magnetic oxides of copper, HSE06's gap was always wider than the measured one, by 1.4 eV on average."}, "notes": ["Whether the gap is direct is judged in the zone of the magnetic cell, which is twice as large as the crystal's primitive cell and folds its bands.", "That is with the moments along c, and is only an estimate, since a magnet's band edges may be other states in the two methods.", "The remaining notes are on the crystal's structure and ground state.", "r²SCAN can choose the wrong magnetic order, or give one to a crystal that really has none."], "values": {"band_gap_eV": 2.18, "gap_type": "indirect", "least_direct_gap_eV": 2.99, "band_gap_with_spin_orbit_eV": 2.16, "sizes_of_the_largest_moments_within_atomic_spheres_μB": {"Cu": 0.67}}, "structure": {"cell": {"a": 3.795, "b": 11.989, "c": 3.806}, "sites": [["Tl", "1a", 0, 0, 0], ["Sr", "2h", 0.5, 0.2083, 0.4472], ["Y", "1d", 0.5, 0.5, 0.4455], ["Cu", "2g", 0, 0.3636, 0.9454], ["O", "1c", 0.5, 0, 0.3758], ["O", "2g", 0, 0.1737, 0.9314], ["O", "2g", 0, 0.379, 0.4454], ["O", "2h", 0.5, 0.3794, 0.9461]], "relaxed_in": "r²SCAN", "starting_structure": "a calculated one from the Alexandria database"}, "ground_state": {"method": "r²SCAN", "program": "dft", "energy_above_hull_meV_per_atom": 0, "band_gap_eV": 0.47, "band_gap_with_spin_orbit_eV": 0.45, "magnetic_order": "antiferromagnetic"}, "notes_on_the_results": {"notes": ["The gap with spin–orbit coupling is HSE06's, less the 0.02 eV that the coupling takes from the gap in r²SCAN on this structure."]}, "run_times": {"this_property": ["HSE06 single point with band energies (26 atoms, 18 k-points, bands at 4 k-points, spin-polarised): 1.9 min on 16 vCPUs (Intel Xeon)."]}}